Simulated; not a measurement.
{"formula": "NbPdAu", "space_group": "Pnma", "property": "electric field gradients and quadrupole couplings", "method": {"name": "r²SCAN", "program": "our DFT code", "known_error": "These runs use's own PAW data, which differ from the ground state's."}, "notes": ["The gradients are for atoms at rest. Vzz is the tensor's principal value of largest size. A coupling is the size of eQVzz/h, for the isotope's tabulated quadrupole moment Q (Stone, IAEA, INDC(NDS)-0833, 2021).", "Spin–orbit coupling is left out, which can move the gradients at and beside Au. In our tests it moved some heavy elements' by next to nothing, and Bi's in Bi₂Se₃ by over half."], "caution": "Some of these results are doubtful; see the notes after them.", "structure": {"cell": {"a": 5.706, "b": 4.048, "c": 8.484}, "sites": [["Nb", "4c", 0.1221, 0.25, 0.2459], ["Pd", "4c", 0.1248, 0.25, 0.9149], ["Au", "4c", 0.1282, 0.25, 0.5835]], "relaxed_in": "r²SCAN", "starting_structure": "a calculated one from the Alexandria database"}, "values": {"sites": {"Nb": {"Vzz_1e21_V_per_m2": 1.03, "asymmetry": 0.87, "isotope": "93Nb", "quadrupole_coupling_size_MHz": 7.94, "highest_NQR_line_MHz": 1.24}, "Pd": {"Vzz_1e21_V_per_m2": -3.05, "asymmetry": 0.24, "isotope": "105Pd", "quadrupole_coupling_size_MHz": 48.7, "highest_NQR_line_MHz": 14.4}, "Au": {"Vzz_1e21_V_per_m2": -3.04, "asymmetry": 0.76, "Vzz_axis": "at 61° to its shortest bond (to Pd)", "isotope": "197Au", "quadrupole_coupling_size_MHz": 40.2, "highest_NQR_line_MHz": 21.9}}}, "ground_state": {"method": "r²SCAN", "program": "our DFT code", "energy_above_hull_meV_per_atom": 0, "magnetic_order": "none"}, "notes_on_the_results": {"notes": ["At Au, a coarser mesh of k-points changes the gradient by 6%.", "By Löwdin's projections in our DFT code, Au's d orbitals hold 9.54 electrons, and dxy + dx²−y² − (dxz + dyz)/2 − dz² is −0.04, with z along the axis of Vzz. These counts move charge from anions to cations, so they compare only between sites with like neighbours, and to about 0.03 electron. A positive imbalance makes Vzz more positive, but uneven p orbitals, which aren't counted, often outweigh it.", "The gradient at Pd is what is left of large parts that cancel. In our repeats of gradients over 0.3 × 10²¹ V/m² that passed our other checks, our DFT code's and VASP's sizes differed by over a quarter at 3 of 36 sites of Pd.", "The gradient at Au is less sure than the known error says. Those of linear gold(I) were 11 to 38% too small, and those of square-planar gold(III) up to 1.9 mm/s off, most of all where the measured one is near zero.", "At Nb and Pd, a coarser mesh of k-points may change the gradient by up to a quarter, or by 0.04 × 10²¹ V/m² where it is small.", "Where the asymmetry is near 1, Vzz's sign and axis say little."]}, "run_times": {"this_property": ["Our DFT code, r²SCAN single point with electric field gradients (12 atoms, 972 k-points): 76 s on 4 vCPUs (Intel Xeon).", "Our DFT code, r²SCAN single point with electric field gradients on a coarser k-mesh as a check (12 atoms, 432 k-points): 20 s on 4 vCPUs (Intel Xeon).", "Our DFT code, r²SCAN single point (12 atoms, 432 k-points): 1.9 min on 4 vCPUs (Intel Xeon).", "Together these used 14 vCPU-minutes."]}}